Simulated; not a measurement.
{"formula": "InVO4", "space_group": "Cmcm", "property": "point defect", "of": {"defect": "Si on V's site"}, "method": {"name": "r²SCAN supercell at one k-point, searched from several starting structures in PBEsol, relaxed in VASP, given its energies by single points in our DFT code, corrected for its size, and set against HSE06's band edges", "program": "VASP 6.6.1 for the supercells' structures, with our DFT code for their energies, our DFT code for the band edges and the permittivity, and pydefect 0.10.1 for the correction", "known_error": "Twenty-four acceptors' levels were 0.26 eV from measured ones on average, and mostly too deep, and localised holes were up to 0.8 eV too deep; formation energies were 0.5 eV off for Schottky and Frenkel pairs, nearly all in halides, and a like calculation of neutral oxygen vacancies was 0.8 eV off. All those tests but the oxygen vacancies' had VASP's energies for the supercells, and not our DFT code's. The cells weren't relaxed again in our DFT code, which would usually change the energies only slightly. A capture's relaxation and emission peak are more sensitive to that."}, "notes": ["Charges from +1 to −1 were calculated, in a supercell of 72 atoms whose images lie 9.6 Å apart. There, at one mean-value k-point, away from Γ, VASP relaxed seven defect structures with PBEsol, and then, with r²SCAN, the best at each charge that the defect held. A relaxation stops, often at its first step in the second functional, once it is predicted to gain under 4 meV more in the first or 8 meV in the second, and that gain is counted. One that runs out of steps may have up to 50 meV left. The size correction (after Kumagai and Oba) uses a static permittivity of 7.9 to 10.8 by axis.", "Each charge's spin was chosen in PBEsol, at a k-point that splits degenerate levels, so a higher one may be the true one. Only the nearest neighbours are listed, so longer bonds may be left out. In such a compound of V, HSE06's gap may be too wide as well as too narrow, and the levels' depths err with it. The edges' error also passes into the formation energies of charged states, and of those with a shallow or localised carrier.", "The remaining notes are on the crystal's structure and ground state.", "In our tests on thirteen oxides of pentavalent V, the gap in r²SCAN was from 13% narrower than the measured one to 30% wider, and more often wider."], "caution": "Some of these results are doubtful; see the notes after them.", "structure": {"cell": {"a": 5.745, "b": 8.523, "c": 6.645}, "sites": [["In", "4a", 0, 0, 0], ["V", "4c", 0, 0.3599, 0.25], ["O", "8f", 0, 0.248, 0.0458], ["O", "8g", 0.2431, 0.9752, 0.25]], "relaxed_in": "r²SCAN", "starting_structure": "a measured one from the Crystallography Open Database"}, "values": {"host_band_gap_eV": 4.71, "stable_charges": [0, -1], "further_charges_may_be_stable": true, "transition_levels": [{"charges": "0/-1", "above_valence_band_eV": 1.86, "below_conduction_band_eV": 2.85, "kind": "hole localised at the defect"}], "formation_energy_with_fermi_level_at_valence_band_top_eV": {"0": 1.91, "-1": 3.76}, "formation_energy_with_fermi_level_in_mid_gap_eV": 1.41, "growth_for_these_energies": {"favours_the_defect": "most", "chemical_potentials_from_elements_at_0_K_eV": {"Si": -6.86, "V": -6.19}, "in_equilibrium_with": ["O₂ gas at 1000 K and 1 bar", "solid In₂Si₂O₇ from the Materials Project"]}, "unpaired_electrons": {"0": 1, "-1": 0}, "capture_of_a_carrier": {"charge_before": 0, "captures": "electron", "zero_phonon_line_eV": 2.85, "relaxation_energy_eV": 1.02, "mean_phonon_energy_meV": 69, "huang_rhys_factor": 14.8, "classical_barrier_to_nonradiative_capture_eV": 0.83, "emission_peak_if_radiative_eV": 1.84, "emission_width_at_300_K_eV": 0.67}}, "ground_state": {"method": "r²SCAN", "program": "our DFT code", "energy_above_hull_meV_per_atom": 0, "magnetic_order": "none"}, "notes_on_the_results": {"notes": ["Aligned by the mean electrostatic potential, HSE06's valence-band top lies 0.67 eV below r²SCAN's, and its conduction-band bottom 0.47 eV above r²SCAN's, whose gap is 3.57 eV with the supercell's settings. Unless it is said below, a deep level stays put while those edges move, so its depth changes by that edge's shift.", "The formation energies and levels are from single points in our DFT code with r²SCAN, at the same k-point, on the structures that VASP relaxed: the perfect cell's and the defect's at charges of +1, 0 and −1, and also as the trapped hole distorts it. The elements' energies are our DFT code's too, as the chemical potentials are. The structures, the spins, the orbitals that decide which states count and the relaxation that follows a capture are VASP's. So are r²SCAN's own gap and band edges above, and the energy by which the perfect crystal traps a carrier, which therefore compares only roughly with the energies here.", "At the level (0/−1) the hole is localised on a single O (one with 1 In and 1 Si neighbours). Its energy is taken from the orbital that it empties, in the distorted cell with that orbital filled, since r²SCAN would spread it out, and moves with the valence-band top from r²SCAN to HSE06.", "At a charge of −1, it has 4 O at 1.61 to 1.68 Å, where V had 4 O at 1.66 to 1.77 Å. At a charge of +1, with two unpaired electrons and 64% of the atoms' spin on two O, it has 4 O at 1.61 to 1.66 Å, where V had 4 O at 1.66 to 1.77 Å. At a charge of 0 the defect has the localised hole. 80% of its orbital is on one O. The O's bond to Si, of 1.61 Å, lengthens by 0.08 Å, and its bond to In, of 2.05 Å, lengthens by 0.18 Å.", "At a charge of 0 the defect can capture an electron from the conduction-band bottom, which frees 2.85 eV. The atoms then move, by 2.9 amu^½ Å in mass-weighted distance, and give 1.02 eV to phonons, so the emission peaks at 1.84 eV. Of that relaxation, 0.29 eV is the correction for the cell's size, mostly for the ions' polarisation beyond it. The motion and its forces are only those within the cell. By the forces that set off that motion, the phonons' mean energy is 69 meV, and so the Huang–Rhys factor is 15. That makes the band 0.62 eV wide at half its height in the cold, and 0.67 eV at 300 K. The two states' parabolas cross 0.83 eV up, which is the classical barrier to capture without light. Any error in HSE06's gap passes into these energies. Stiff modes rule the phonons' mean energy, so the Huang–Rhys factor is a lower bound. The electron is taken from its band's edge, though by this method it first traps itself in this crystal, by 0.50 eV, which would lower the zero-phonon line by as much. In our tests in GaN, this method's emission peaks were 0.15 to 0.9 eV too low.", "At a charge of +1, but for the move of the valence-band top to HSE06's, holes are bound hardly more deeply than in the perfect crystal, if at all, and may lie on the host. So that charge isn't counted. By this method a hole also traps itself in the perfect crystal, by 0.33 eV, so no more than the rest of its depth binds it to the defect. Whether a charge more positive than 0 is stable isn't known, since that turns on an energy that this method can't give.", "These numbers aren't settled, and are only for information. With the Fermi level at the valence-band top, the formation energy came out at 1.71 eV at a charge of +1. Counted from the valence-band top, the runs put the level (+1/0) at 0.20 eV.", "O₂ is taken as no richer than at 1000 K and 1 bar, and all else is at 0 K. With the Fermi level less than 0.95 eV below the conduction-band bottom its energy is below zero, so it would form until it had pushed the Fermi level back."]}, "run_times": {"this_property": ["Our DFT code, r²SCAN single point, 6 runs: from 9 s (12 atoms, 60 k-points) to 57 s (72 atoms, 1 k-point, spin-polarised) on 4 vCPUs (Intel Xeon), summing to 4.0 min.", "Our DFT code, HSE06 single point with band energies (12 atoms, 45 k-points, bands at 1 k-point): 47 s on 16 vCPUs (Intel Xeon).", "Our DFT code, r²SCAN single point with band energies, 2 runs (12 atoms, 180 k-points): 9 s (bands at 16 k-points) and 18 s (bands at 4 k-points) on 4 vCPUs (Intel Xeon).", "Our DFT code, r²SCAN DFPT Γ-point phonons, permittivity and Born charges with their ground state (12 atoms, 60 k-points, further k-points of its own for the field's response): 28 s on 16 vCPUs (AMD EPYC).", "pydefect, finite-size charge corrections, 14 runs: 2 to 4 s each on 4 vCPUs (AMD EPYC), summing to 35 s.", "Its runs, timed or not, include those on the perfect crystal, and any on an element, but not those behind its hull of competing phases."]}}